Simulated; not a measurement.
{"formula": "ScTiSi", "space_group": "P-62m", "property": "optical response and colour of a metal", "method": {"name": "r²SCAN", "program": "dft", "known_error": "In our tests on 21 metals, its reflectance near 633 nm missed the measured one by 4 percentage points in the median, but by 19 to 28 in copper, TiN and AuAl₂, and in an earlier test by 38 in VN."}, "notes": ["The spectrum is that of independent particles, without local fields or spin–orbit coupling. The free electrons' damping isn't calculated, but taken as 0.1 eV. The transitions between bands are smeared by 0.1 eV, and their lifetimes, which would smooth peaks and dips, are left out.", "A reflectance is a flat surface's at normal incidence, and the colour is that of its mirror reflection in daylight. They and ε are means over polarisations. The film is free-standing and has that mean ε, and the sunlight is AM1.5G. The sphere is far smaller than the wavelength, and a value for a range is a mean over photon energy. The dip is the lowest clear local minimum from 390 to 750 nm, and its place is only rough.", "These are the figures of the magnetic order that is given, and can change much with that order. The plasma energy and colour can be far off if the moments are false.", "The lowest plasmon is taken as the first energy at which ε₁ rises through zero with an ε₂ under 2, or under 5 if that zero is sharp. The strongest peak of energy loss can lie far higher. Over 8 eV ε₁ often grazes zero, so the plasmon can be many eV wide, and another zero could have counted. Its energy hasn't been tested against measurement.", "The remaining notes are on the crystal's structure and ground state.", "r²SCAN can give a metal moments that are too large, or that the real one lacks, and can choose the wrong order."], "caution": "The crystal's structure or ground state is in some doubt; see the notes after the results.", "values": {"unscreened_plasma_energy_of_free_electrons_eV": 1.96, "polarisation_of_plasmon_and_onset": "none, as they are those of the mean ε", "lowest_plasmon_eV": 16.46, "interband_onset_eV": null, "reflectance_percent": {"450 nm": 50, "550 nm": 47, "633 nm": 47, "650 nm": 49}, "permittivity_at_633_nm": {"ε1": 3.1, "ε2": 16}, "dip_in_reflectance": {"wavelength_nm": 580, "reflectance_percent": 45}, "interband_ε2": {"0.5 eV": 56, "0.75 eV": 35, "1 eV": 29, "1.25 eV": 25, "1.5 eV": 20, "2 eV": 16, "3 eV": 12, "5 eV": 6.7}, "colour_CIELAB": {"L*": 74, "a*": -1, "b*": -3, "C*": 3}, "sunlight_absorbed_by_an_opaque_piece_percent": 48, "daylight_through_a_10_nm_film_percent": 27, "width_of_hyperbolic_range_eV": 0.0, "absorption_of_a_small_sphere_in_water_um2_per_um3": {"400 to 700 nm": 15, "700 to 1350 nm": 5.6}, "mean_interband_ε2_from_800_to_2500_nm": 31}, "structure": {"cell": {"a": 6.976, "c": 3.836}, "sites": [["Sc", "3f", 0.4077, 0, 0], ["Ti", "3g", 0.753, 0, 0.5], ["Si", "1a", 0, 0, 0], ["Si", "2d", "1/3", "2/3", 0.5]], "relaxed_in": "r²SCAN", "starting_structure": "a calculated one from the Alexandria database"}, "ground_state": {"method": "r²SCAN", "program": "dft", "energy_above_hull_meV_per_atom": 65, "magnetic_order": "ferromagnetic"}, "notes_on_the_results": {"notes": ["The free electrons' plasma energy is 1.96 eV (1.9 across c and 2.0 along c). The mean ε₁ first rises through zero at 0.17 eV, but with an ε₂ of 121 that is too damped to count as a plasmon. The lowest zero that is sharp, or has little loss, is the plasmon at 16.46 eV.", "Up to 8 eV, the mean ε₂ of the transitions between bands has a local peak of 9.3 at 5.5 eV. It is already over 1 at 0.3 eV, the lowest energy that is looked at, so no onset is given. A clear window, in which it stays under 1 just above the plasmon, is looked for only where the plasmon lies under 5 eV.", "At 633 nm, depending on the polarisation, it reflects 46% across c and 50% along c, a contrast of 3 points by the unrounded values.", "Between 0.5 and 5 eV, a small sphere of it in water absorbs with its most prominent peak at 4.61 eV, where its cross-section for each volume is 60 μm² per μm³ and ε is −1.5 + 6.6i for the polarisation that absorbs most. The sphere's plasmon needs ε₁ near −3.5 and a small ε₂.", "From 3.24 eV to 3.96 eV, ε₁ is negative for one polarisation and positive for another, and that is the widest of several such stretches. But to count as hyperbolic it has to be larger in size than ε₂ in both, and no such range is 0.05 eV wide. Within that stretch it comes nearest at 3.72 eV, where ε is −1.2 + 8.6i across c and 2.2 + 8.8i along c.", "The remaining notes are on the crystal's structure and ground state.", "The crystal lies 65 meV per atom above another structure of this formula, one built by analogy with a form of LuTiSi, in space group P4/nmm."]}, "run_times": {"this_property": ["r²SCAN single point with independent-particle optics (9 atoms, 672 k-points, 121 bands, k·p interpolation between the k-points, spin-polarised): 4.7 min on 4 vCPUs (Intel Xeon)."]}}